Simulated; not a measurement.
{"formula": "Y3Rh4P4", "space_group": "Immm", "property": "electric field gradients and quadrupole couplings", "method": {"name": "r²SCAN", "program": "dft", "known_error": "In our tests on 74 crystals, 83 quadrupole couplings of various elements lay typically 10% from the measured ones, and within 25% four times in five, though small ones can be far off."}, "notes": ["The gradients are for atoms at rest. Vzz is the tensor's principal value of largest size. A site's number counts its element's sites in the structure's order."], "caution": "Some of these results are doubtful; see the notes after them.", "values": {"sites": {"Y1": {"Vzz_1e21_V_per_m2": 2.18, "asymmetry": 0.16}, "Y2": {"Vzz_1e21_V_per_m2": 1.24, "asymmetry": 0.88}, "Rh": {"Vzz_1e21_V_per_m2": 4.16, "asymmetry": 0.77}, "P1": {"Vzz_1e21_V_per_m2": 4.73, "asymmetry": 0.71, "Vzz_axis": "along b"}, "P2": {"Vzz_1e21_V_per_m2": 0.73, "asymmetry": 0.05, "Vzz_axis": "along b"}}}, "structure": {"cell": {"a": 3.957, "b": 6.93, "c": 13.188}, "sites": [["Y", "2a", 0, 0, 0], ["Y", "4j", 0.5, 0, 0.3785], ["Rh", "8l", 0, 0.2983, 0.3233], ["P", "4h", 0, 0.2086, 0.5], ["P", "4i", 0, 0, 0.2199]], "relaxed_in": "r²SCAN", "starting_structure": "a calculated one from the Alexandria database"}, "ground_state": {"method": "r²SCAN", "program": "dft", "energy_above_hull_meV_per_atom": 75, "magnetic_order": "none"}, "notes_on_the_results": {"notes": ["By Löwdin's projections, P1's p orbital along the axis of Vzz holds 1.16 electrons, and the two across it 1.32 each on average; P2's p orbital along the axis of Vzz holds 1.20 electrons, and the two across it 1.21 each on average. These counts move charge from anions to cations, so they compare only between sites with like neighbours, and to about 0.03 electron. In our tests an imbalance of under 0.2 electron followed the gradient poorly.", "At Y1, Y2 and Rh, a coarser mesh of k-points may change the gradient by up to a quarter, or by 0.04 × 10²¹ V/m² where it is small.", "Where the asymmetry is near 1, Vzz's sign and axis say little."]}, "run_times": {"this_property": ["r²SCAN single point with electric field gradients (11 atoms, 1,080 k-points): 12 s on 16 vCPUs (AMD EPYC).", "r²SCAN single point with electric field gradients (11 atoms, 540 k-points): 20 s on 4 vCPUs (AMD EPYC).", "r²SCAN single point (11 atoms, 540 k-points): 25 s on 4 vCPUs (AMD EPYC).", "Together these used 6.2 vCPU-minutes."]}}